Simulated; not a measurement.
{"formula": "Ba2ZnSbS5", "space_group": "Cmc2_1", "property": "band gap", "method": {"name": "HSE06, without phonons or spin–orbit coupling, but for the values that name the coupling", "program": "dft", "known_error": "In our tests HSE06 closed several narrow gaps, of up to 0.3 eV, and an optical one of 0.75 eV. A zero can also be false where the real crystal has a lower symmetry."}, "notes": ["The calculation keeps the crystal's symmetry, so it could miss a gap that needs orbitals or charges to order, or atoms to pair."], "values": {"band_gap_eV": 0.0, "band_gap_with_spin_orbit_eV": 0.0}, "structure": {"cell": {"a": 4.092, "b": 18.042, "c": 12.346}, "sites": [["Ba", "4a", 0, 0.1079, 0], ["Ba", "4a", 0, 0.125, 0.3837], ["Zn", "4a", 0, 0.4393, 0.2451], ["Sb", "4a", 0, 0.214, 0.6714], ["S", "4a", 0, 0.0623, 0.6494], ["S", "4a", 0, 0.282, 0.033], ["S", "4a", 0, 0.3047, 0.3118], ["S", "4a", 0, 0.3518, 0.6894], ["S", "4a", 0, 0.5, 0.4053]], "relaxed_in": "r²SCAN+rVV10", "starting_structure": "a calculated one from the Alexandria database"}, "ground_state": {"method": "r²SCAN+rVV10", "program": "dft", "energy_above_hull_meV_per_atom": 85, "band_gap_eV": 0.0, "band_gap_with_spin_orbit_eV": 0.0, "magnetic_order": "none"}, "notes_on_the_results": {"notes": ["When HSE06 is made self-consistent with spin–orbit coupling, there is still no gap."]}, "run_times": {"this_property": ["HSE06 single point with band energies (18 atoms, 60 k-points, bands at 7 k-points): 46 s on 32 vCPUs (AMD EPYC).", "r²SCAN+SOC single point with band energies (18 atoms, 81 k-points, with a search for the band edges over many further k-points): 37 s on 16 vCPUs (AMD EPYC).", "HSE06+SOC single point with band energies (18 atoms, 60 k-points, bands at 3 k-points): 12 min on 16 vCPUs (AMD EPYC).", "r²SCAN single point (18 atoms, 24 k-points): 15 s on 4 vCPUs (AMD EPYC).", "r²SCAN single point (18 atoms, 192 k-points): 19 s on 16 vCPUs (AMD EPYC).", "r²SCAN single point with band energies (18 atoms, 120 k-points, bands at 118 k-points): 34 s on 16 vCPUs (AMD EPYC).", "Together these used 4.1 vCPU-hours."]}}